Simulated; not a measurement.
{"formula": "FeNi2Cu", "space_group": "I4/mmm", "property": "orbital make-up of the electronic states", "method": {"name": "r²SCAN, with Löwdin's projections of the states", "program": "our DFT code", "known_error": "In our tests on 61 crystals, our DFT code and VASP agreed within 0.05 eV on a centre and 1 point on a share nine times in ten, but another choice of orbitals often changes a share by 10 to 60% of itself, and typically moves a centre by 0.1 eV, or by 0.3 for an early metal's d and 0.7 for a metal's p."}, "notes": ["Our DFT code projects the states on free atoms' orbitals, made orthogonal by Löwdin's method, and our own script averages over energy, so counts and shares are approximate.", "A shell's centre is the mean energy of the middle 80% of its filled states, over all its element's atoms, and its marks are the means around their 10% and 90% points. Its count includes its share of the bonds, so a formally empty shell has one too.", "Energies are from the Fermi level, and states are counted down to −12 eV. A shell may have gaps between its marks, so its centre is a mean and needn't be a level. Weight in a distant band can pull a mark far out, and the centre too.", "Densities of states are of both spins, and are converged to about 5%, except beside narrow peaks and in dips. Those at the Fermi level are averaged over about 0.1 eV, so beside a steep edge they take in its tail.", "The rest of the states lies in shells that aren't named, such as most elements' outer s, or in no orbital, as between the atoms. Most metals' empty p shells aren't projected on, so their neighbours' counts and shares take in part of that weight.", "The remaining notes are on the crystal's structure and ground state.", "r²SCAN puts the magnetic metals Cr, Fe and Co too low in energy beside many of their compounds, so one that has been made can seem unstable, most of all where that element is among its competing phases.", "r²SCAN can give a metal moments that are too large, or that the real one lacks, and can choose the wrong order."], "structure": {"cell": {"a": 3.621, "c": 6.747}, "sites": [["Fe", "2a", 0, 0, 0], ["Ni", "4d", 0, 0.5, 0.25], ["Cu", "2b", 0, 0, 0.5]], "relaxed_in": "r²SCAN", "starting_structure": "a calculated one from the Alexandria database"}, "values": {"filled_shells": {"Fe 3d": {"electrons_per_atom": 6.6, "centre_eV": -3.45, "lower_mark_eV": -5.2, "upper_mark_eV": -1.2}, "Ni 3d": {"electrons_per_atom": 8.9, "centre_eV": -2.12, "lower_mark_eV": -4.2, "upper_mark_eV": -0.8}, "Cu 3d": {"electrons_per_atom": 9.7, "centre_eV": -3.19, "lower_mark_eV": -4.7, "upper_mark_eV": -1.5}}, "states_at_the_fermi_level_per_eV_per_atom": 0.46, "mean_states_per_eV_per_atom_in_ranges_from_the_fermi_level": {"−1.5 to 0 eV": 1.35, "−0.3 to 0 eV": 0.51, "0 to 0.3 eV": 0.44, "0 to 1.5 eV": 0.78}, "shares_at_the_fermi_level_percent": {"Ni 3d": 44, "Fe 3d": 25, "Cu 3d": 8, "the rest": 23}, "states_at_the_fermi_level_per_eV_per_atom_of_its_element": {"Fe 3d": 0.46, "Ni 3d": 0.41, "Cu 3d": 0.14}}, "ground_state": {"method": "r²SCAN", "program": "our DFT code", "energy_above_hull_meV_per_atom": 39, "magnetic_order": "ferromagnetic"}, "notes_on_the_results": {"notes": ["Within 1.5 eV of the Fermi level the density of states, per eV and atom and averaged over about 0.1 eV, is highest (2.60) at −1.15 eV. Within 1.5 eV of the Fermi level it is lowest (0.34) at +0.45 eV."]}, "run_times": {"this_property": ["Our DFT code, r²SCAN single point with density of states (4 atoms, 11×11×11 k-mesh, 21×21×21 k-mesh for the density of states, spin-polarised): 26 s on 16 vCPUs (AMD EPYC)."]}}